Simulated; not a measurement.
{"material": "amorphous B₆₈Y₁₇Si₁₅ oxide", "nominal_atomic_percent": {"B": 26.41, "O": 61.17, "Si": 5.83, "Y": 6.6}, "how_its_cells_were_made": "The learned potential PET-MAD-S 1.6 cooled 6 melts of about 101 atoms (starting temperature 3000 to 3200 K) at 82 to 89 K/ps, with its pressure corrected to DFT's, to 45% of their starting temperature, and then to 300 K in a few ps. VASP, in r²SCAN+rVV10 without spin, then relaxed each glass's atoms and volume at 0 K. Springs kept the hot anions from pairing. So fast a quench leaves more disorder than a real glass has, and the composition may really crystallise or unmix.", "cell": "Number 2 of 6. One cell's values scatter about the glass's.", "atoms_in_the_cell": {"B": 26, "O": 60, "Si": 6, "Y": 6}, "structure": {"method": "A learned potential's quench, last relaxed in r²SCAN+rVV10 by our DFT code.", "cubic_cell_side_angstrom": 10.577, "positions_angstrom": {"B": [[7.81, 7.3, 4.35], [10.52, 4.48, 10.06], [2.35, 8.33, 3.96], [3.17, 6.57, 2.61], [6.3, 8.71, 0.1], [9.91, 3.16, 4.37], [1.22, 10.29, 0.1], [9.82, 9.36, 9.49], [7.83, 9.29, 1.97], [5.14, 3.11, 5.15], [1.08, 9.29, 6.52], [0.91, 3.54, 1.72], [3.49, 4.38, 9.92], [10.55, 1.55, 2.68], [6.58, 1.12, 5.86], [6.63, 7.25, 8.63], [2.83, 10.43, 5.24], [1.07, 9.99, 2.54], [4.0, 0.91, 3.24], [8.82, 7.26, 2.01], [2.15, 7.43, 0.52], [0.48, 2.5, 6.47], [4.42, 4.73, 1.79], [6.14, 3.41, 2.9], [5.09, 10.34, 9.23], [10.31, 6.95, 0.01]], "O": [[9.01, 8.64, 2.1], [0.89, 7.18, 0.85], [9.63, 2.29, 3.39], [4.0, 1.66, 2.14], [10.48, 10.15, 10.43], [1.58, 2.31, 7.13], [3.74, 0.16, 6.27], [1.99, 8.72, 7.5], [0.72, 4.2, 0.53], [0.41, 6.01, 5.37], [9.75, 3.58, 9.36], [5.01, 4.4, 7.48], [3.21, 8.94, 4.8], [3.18, 7.22, 1.43], [5.27, 0.36, 3.66], [4.42, 7.01, 7.07], [3.84, 3.35, 5.3], [6.06, 3.77, 9.85], [9.21, 6.59, 0.9], [0.68, 2.16, 1.71], [8.4, 6.67, 5.48], [5.66, 4.18, 1.86], [6.83, 8.17, 7.65], [0.09, 0.23, 2.98], [3.58, 5.56, 9.25], [1.3, 4.19, 2.81], [2.43, 5.33, 6.94], [9.58, 5.02, 7.14], [6.22, 7.6, 9.9], [10.51, 8.57, 6.5], [1.36, 8.87, 3.27], [0.0, 5.79, 9.61], [5.93, 3.7, 4.2], [9.76, 2.38, 6.99], [9.07, 4.21, 4.63], [0.51, 3.02, 5.15], [6.58, 0.04, 6.65], [7.7, 10.56, 2.38], [3.93, 5.44, 2.85], [4.9, 1.05, 8.98], [5.89, 9.98, 10.29], [2.57, 6.95, 3.78], [8.19, 6.72, 3.13], [4.33, 9.36, 8.58], [2.49, 7.86, 9.82], [2.14, 10.43, 9.62], [3.64, 4.43, 0.74], [10.08, 7.97, 9.52], [9.02, 9.87, 8.57], [5.69, 2.17, 6.05], [7.54, 3.5, 7.74], [6.91, 5.93, 8.42], [2.91, 0.64, 4.02], [7.05, 8.37, 4.66], [7.45, 1.14, 4.78], [3.34, 3.14, 9.43], [1.75, 10.15, 1.35], [6.8, 8.6, 1.35], [1.43, 10.29, 5.71], [6.72, 2.27, 2.44]], "Si": [[6.38, 4.41, 8.45], [9.13, 3.59, 7.86], [6.78, 0.88, 3.32], [2.75, 9.14, 8.88], [3.88, 5.63, 7.62], [9.49, 5.48, 5.53]], "Y": [[3.68, 2.14, 7.37], [0.71, 6.67, 7.64], [4.94, 2.27, 0.28], [2.15, 4.7, 4.69], [5.1, 8.88, 6.22], [8.38, 9.24, 6.65]]}}, "density": {"method": "The volume that VASP's r²SCAN+rVV10 gave after the learned potential's quench.", "known_error": "It was 4% from the measured density (root mean square) in 45 oxide glasses and dense films.", "g_per_cm3": 2.73}, "thermal_conductivity": {"method": "Calculated by the harmonic theory of Allen and Feldman, in r²SCAN+rVV10 without spin, by our plane-wave PAW DFT code. That relaxed the cell's atoms again at its volume, to 0.003 eV/Å, and found its force constants by perturbation theory, at 500 eV and Γ. They were interpolated to 4×4×4 wavevectors, with the long-ranged forces of the Born charges. A mode's diffusivity sums its couplings to the others by the heat flux, and we gave that sum's delta function a Gaussian's standard deviation of 1.8 meV, which is four spacings of the lower half of the modes. The modes have Bose–Einstein statistics, and the structure is frozen at every temperature. Anharmonicity, the long free paths of sound waves, any electrons' heat and a film's interfaces are left out.", "known_error": "It usually reads low, and it failed its check on films. For about 55 bulk oxide glasses at room temperature, it gave a median 0.8 of the measured value, and 0.65 to 1.1 for eight in ten. About a quarter of those were measured as diffusivities, which we multiplied by our own heat capacities. For 19 oxide and nitride films the median was 0.8 too, but that range was 0.5 to 1.6, and it predicted the changes between one laboratory's films no better than assuming none. In–Zn and In–Ga–Zn oxides read 0.45 to 0.75, and no oxide of Hf or Zr could be checked. Other temperatures are nearly unchecked, and the cold values can be much lower still, as Si₃N₄'s was at 100 K.", "at_300_k_w_per_m_k": 0.614, "along_x_y_and_z_at_300_k_w_per_m_k": [0.51, 0.643, 0.689], "by_temperature_w_per_m_k": {"100 K": 0.324, "150 K": 0.428, "200 K": 0.504, "250 K": 0.564, "300 K": 0.614, "400 K": 0.691, "500 K": 0.748, "600 K": 0.789}}, "dielectric_response": {"method": "Perturbation theory in r²SCAN+rVV10 by our DFT code, on a shifted 2×2×2 mesh, with the ions' part from the harmonic modes at Γ. One soft mode can dominate that part in a cell.", "known_error": "These weren't themselves checked against measurements. In 356 oxide cells both constants were a median 2% above those of a method in VASP, whose static constant erred by about 25% against measured oxides. That one was 1.6 to 1.8 times too high for five of nine films with much La or Zr, and only 0.4 to 0.6 of the four highest measured constants, those of Nb₂O₅, SrTa₂O₆, LaLuO₃ and a bismuth borate.", "electronic_dielectric_constant": 2.55, "static_dielectric_constant": 6.17, "mean_born_charges_e": {"B": 2.3, "O": -1.68, "Si": 3.22, "Y": 3.63}}, "run_times": ["r²SCAN+rVV10 relaxation, perturbation theory with a field and Allen–Feldman sums in our DFT code (98 atoms): 349 s on 16 vCPUs (AMD EPYC)."]}